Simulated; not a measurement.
{"formula": "NiIrPt6", "space_group": "I4/mmm", "property": "orbital make-up of the electronic states", "method": {"name": "r²SCAN, with Löwdin's projections of the states", "program": "our DFT code", "known_error": "In our tests on 61 crystals, our DFT code and VASP agreed within 0.05 eV on a centre and 1 point on a share nine times in ten, but another choice of orbitals often changes a share by 10 to 60% of itself, and typically moves a centre by 0.1 eV, or by 0.3 for an early metal's d and 0.7 for a metal's p."}, "notes": ["Our DFT code projects the states on free atoms' orbitals, made orthogonal by Löwdin's method, and our own script averages over energy, so counts and shares are approximate.", "A shell's centre is the mean energy of the middle 80% of its filled states, over all its element's atoms, and its marks are the means around their 10% and 90% points. Its count includes its share of the bonds, so a formally empty shell has one too.", "Energies are from the Fermi level, and states are counted down to −12 eV. A shell may have gaps between its marks, so its centre is a mean and needn't be a level. Weight in a distant band can pull a mark far out, and the centre too.", "Densities of states are of both spins, and are converged to about 5%, except beside narrow peaks and in dips. Those at the Fermi level are averaged over about 0.1 eV, so beside a steep edge they take in its tail.", "The rest of the states lies in shells that aren't named, such as most elements' outer s, or in no orbital, as between the atoms. Most metals' empty p shells aren't projected on, so their neighbours' counts and shares take in part of that weight.", "These states are calculated without spin–orbit coupling, which would split Ir 5d and Pt 5d.", "The remaining notes are on the crystal's structure and ground state.", "r²SCAN can give a metal moments that are too large, or that the real one lacks, and can choose the wrong order."], "structure": {"cell": {"a": 3.867, "c": 15.699}, "sites": [["Ni", "2a", 0, 0, 0], ["Ir", "2b", 0, 0, 0.5], ["Pt", "4e", 0, 0, 0.2517], ["Pt", "8g", 0, 0.5, 0.1185]], "relaxed_in": "r²SCAN", "starting_structure": "a calculated one from the Alexandria database"}, "values": {"filled_shells": {"Ni 3d": {"electrons_per_atom": 8.6, "centre_eV": -2.38, "lower_mark_eV": -4.6, "upper_mark_eV": -0.6}, "Ir 5d": {"electrons_per_atom": 7.9, "centre_eV": -3.33, "lower_mark_eV": -6.3, "upper_mark_eV": -0.6}, "Pt 5d": {"electrons_per_atom": 8.9, "centre_eV": -3.59, "lower_mark_eV": -6.3, "upper_mark_eV": -0.8}}, "states_at_the_fermi_level_per_eV_per_atom": 1.13, "mean_states_per_eV_per_atom_in_ranges_from_the_fermi_level": {"−1.5 to 0 eV": 1.28, "−0.3 to 0 eV": 1.09, "0 to 0.3 eV": 1.21, "0 to 1.5 eV": 0.64}, "shares_at_the_fermi_level_percent": {"Pt 5d": 58, "Ni 3d": 22, "Ir 5d": 14, "the rest": 7}, "states_at_the_fermi_level_per_eV_per_atom_of_its_element": {"Ni 3d": 1.94, "Ir 5d": 1.24, "Pt 5d": 0.87}}, "ground_state": {"method": "r²SCAN", "program": "our DFT code", "energy_above_hull_meV_per_atom": 34, "magnetic_order": "ferromagnetic"}, "notes_on_the_results": {"notes": ["Within 1.5 eV of the Fermi level the density of states, per eV and atom and averaged over about 0.1 eV, is highest (1.56) at −0.65 eV. Within 1.5 eV of the Fermi level it is lowest (0.20) at +1.10 eV."]}, "run_times": {"this_property": ["Our DFT code, r²SCAN single point with density of states (8 atoms, 10×10×10 k-mesh, 18×18×18 k-mesh for the density of states, spin-polarised): 94 s on 16 vCPUs (AMD EPYC)."]}}